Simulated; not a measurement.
{"formula": "CeP2O6F2", "space_group": "P-3m1", "property": "one free layer's structure and bands, and the energy to peel it off the crystal", "method": {"name": "r²SCAN+rVV10, with HSE06 for the gap that is marked so", "program": "dft", "known_error": "In our tests its exfoliation energies lay within the wide scatter of measurements for three crystals and 35% under the one measurement for a fourth, the gaps of 11 monolayers were on average a fifth narrower than tunnelling spectra give on a substrate (which itself narrows them), and the ionisation energies of three dichalcogenides were within 0.15 eV of the usual values on a substrate, so that with the narrow gaps their affinities came out 0.4 to 0.6 eV too large, while wide-gap BN's ionisation energy was 1.5 eV too small. Those tests were all without HSE06."}, "notes": ["The layer's values leave out spin–orbit coupling.", "The shortest contact between the crystal's layers is O–F.", "The layer was relaxed with about 14 Å of vacuum between its images, keeping its symmetry, and wasn't tested for distortions or unstable vibrations. Its cell is converged to about 0.3% by its stress, with any steps made between relaxations in fixed cells.", "The space group and the ground state are the bulk crystal's, as are the sizes of the errors in the later notes, though their warnings about the method hold for the layer too.", "The remaining notes are on the crystal's structure and ground state.", "The gap in r²SCAN+rVV10 is typically 20 to 30% too narrow, by our tests."], "caution": "Some of these results are doubtful; see the notes after them.", "values": {"exfoliation_energy_meV_per_Å2": 17.3, "exfoliation_energy_meV_per_atom": 45, "layer_band_gap_eV": 1.69, "layer_gap_is_direct": true, "layer_valence_top_at": "Γ", "layer_conduction_bottom_at": "Γ", "layer_band_gap_hse06_eV": 3.24, "layer_ionisation_energy_eV": 8.31, "layer_electron_affinity_eV": 6.61, "layer_magnetic_order": "none", "layer_thickness_between_outermost_nuclei_Å": 6.42, "layer_strain_when_freed_percent": -1.0, "layer_spacing_in_the_crystal_Å": 5.22, "shortest_contact_between_layers_Å": 3.02}, "structure": {"free_layer": {"layer_group_in_its_standard_setting": "p-3m1", "cell": {"a": 5.724, "b": 5.724, "gamma": 120.0}, "columns": ["element", "x", "y", "height_Å"], "atoms": [["Ce", 0.0, 0.0, 0.0], ["P", 0.3333, 0.6667, -1.666], ["P", 0.6667, 0.3333, 1.666], ["O", 0.1864, 0.3728, -1.25], ["O", 0.1864, 0.8136, -1.25], ["O", 0.6272, 0.8136, -1.25], ["O", 0.3728, 0.1864, 1.25], ["O", 0.8136, 0.1864, 1.25], ["O", 0.8136, 0.6272, 1.25], ["F", 0.3333, 0.6667, -3.209], ["F", 0.6667, 0.3333, 3.209]], "relaxed_in": "r²SCAN+rVV10"}, "bulk_crystal": {"cell": {"a": 5.784, "c": 5.218}, "sites": [["Ce", "1a", 0, 0, 0], ["P", "2d", "1/3", "2/3", 0.3077], ["O", "6i", 0.1875, 0.8125, 0.2318], ["F", "2d", "1/3", "2/3", 0.6057]], "relaxed_in": "r²SCAN+rVV10", "starting_structure": "a calculated one, made by putting other elements into a structure from the Materials Project or the Crystallography Open Database and relaxing it with the learned potential PET-OMat"}}, "ground_state": {"method": "r²SCAN+rVV10", "program": "dft", "energy_above_hull_meV_per_atom": 0, "magnetic_order": "none"}, "notes_on_the_results": {"notes": ["Where the edges lie is less sure than the gap, since other valleys may come close.", "In HSE06, by the DFT code, at the same positions and without spin–orbit coupling, the layer's gap is 3.24 eV, direct or nearly so. The crystal's gap in HSE06 is 3.12 eV.", "The remaining notes are on the crystal's structure and ground state.", "The crystal's relaxation moved far from the starting structure."]}, "run_times": {"this_property": ["r²SCAN+rVV10 single point, 8 runs (11 atoms): from 5 s (96 k-points) to 13 s (16 k-points, cell with vacuum) on 4 vCPUs (AMD EPYC), summing to 68 s.", "r²SCAN+rVV10 relaxation in a fixed cell, 3 runs (11 atoms, 16 k-points, cell with vacuum): from 10 s (5 steps) to 12 s (6 steps) on 4 vCPUs (AMD EPYC), summing to 33 s.", "r²SCAN+rVV10 single point with band energies (11 atoms, 16 k-points, bands at 26 k-points, cell with vacuum): 19 s on 16 vCPUs (Intel Xeon).", "r²SCAN+rVV10 single point with band energies (11 atoms, 16 k-points, bands at 4 k-points, cell with vacuum): 12 s on 4 vCPUs (AMD EPYC).", "HSE06 single point (11 atoms, 36 k-points, cell with vacuum): 89 s on 16 vCPUs (AMD EPYC).", "HSE06 single point with band energies (11 atoms, 80 k-points, bands at 1 k-point): 25 s on 16 vCPUs (AMD EPYC).", "Together these used 43 vCPU-minutes."]}}